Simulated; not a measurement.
{"formula": "TiRhSn", "space_group": "P-62m", "property": "optical response and colour of a metal", "method": {"name": "r²SCAN", "program": "dft", "known_error": "In our tests on 21 metals, its reflectance near 633 nm missed the measured one by 4 percentage points in the median, but by 19 to 28 in copper, TiN and AuAl₂, and in an earlier test by 38 in VN."}, "notes": ["The spectrum is that of independent particles, without local fields or spin–orbit coupling. The free electrons' damping isn't calculated, but taken as 0.1 eV. The transitions between bands are smeared by 0.1 eV, and their lifetimes, which would smooth peaks and dips, are left out.", "A reflectance is a flat surface's at normal incidence, and the colour is that of its mirror reflection in daylight. They and ε are means over polarisations. The film is free-standing and has that mean ε, and the sunlight is AM1.5G. The sphere is far smaller than the wavelength, and a value for a range is a mean over photon energy. The dip is the lowest clear local minimum from 390 to 750 nm, and its place is only rough.", "These are the figures of the magnetic order that is given, and can change much with that order. The plasma energy and colour can be far off if the moments are false. Its magnetic order, with its orbitals, has less symmetry than the structure, and so adds to any difference between polarisations. Domains, or warmth, would average that part out.", "The lowest plasmon is taken as the first energy at which ε₁ rises through zero with an ε₂ under 2, or under 5 if that zero is sharp. The strongest peak of energy loss can lie far higher. Over 8 eV ε₁ often grazes zero, so the plasmon can be many eV wide, and another zero could have counted. Its energy hasn't been tested against measurement.", "The remaining notes are on the crystal's structure and ground state.", "r²SCAN puts grey tin, the reference for Sn, about 0.1 eV per atom too far below white tin, the metal (against the real difference in Mehl et al., arXiv:2010.07168). So a metal's formation energy can be about 0.1 eV too high for each Sn atom, as our fit to measured intermetallics also finds, with a wide scatter. That changes its energy above the hull only where elemental Sn is a competing phase."], "caution": "The crystal's structure or ground state is in some doubt; see the notes after the results.", "values": {"unscreened_plasma_energy_of_free_electrons_eV": 1.41, "polarisation_of_plasmon_and_onset": "along c", "lowest_plasmon_eV": 12.73, "interband_onset_eV": null, "reflectance_percent": {"450 nm": 52, "550 nm": 55, "633 nm": 56, "650 nm": 56}, "permittivity_at_633_nm": {"ε1": 11, "ε2": 29}, "dip_in_reflectance": {"wavelength_nm": 430, "reflectance_percent": 51}, "interband_ε2": {"0.5 eV": 24, "0.75 eV": 31, "1 eV": 26, "1.25 eV": 25, "1.5 eV": 29, "2 eV": 29, "3 eV": 19, "5 eV": 7.8}, "colour_CIELAB": {"L*": 79, "a*": 0, "b*": 3, "C*": 3}, "sunlight_absorbed_by_an_opaque_piece_percent": 45, "daylight_through_a_10_nm_film_percent": 16, "width_of_hyperbolic_range_eV": null, "absorption_of_a_small_sphere_in_water_um2_per_um3": {"400 to 700 nm": 10, "700 to 1350 nm": 3.0}, "mean_interband_ε2_from_800_to_2500_nm": 28}, "structure": {"cell": {"a": 7.497, "c": 3.145}, "sites": [["Ti", "3f", 0.3796, 0, 0], ["Rh", "1a", 0, 0, 0], ["Rh", "2d", "1/3", "2/3", 0.5], ["Sn", "3g", 0.7121, 0, 0.5]], "relaxed_in": "r²SCAN", "starting_structure": "a calculated one from the Alexandria database"}, "ground_state": {"method": "r²SCAN", "program": "dft", "energy_above_hull_meV_per_atom": 81, "magnetic_order": "ferrimagnetic", "kind_of_order_is_decided_in_this_method": false}, "notes_on_the_results": {"notes": ["The free electrons' plasma energy is 1.41 eV (0.8 across c and 2.2 along c). The plasmon is given for light polarised along c, where the crystal conducts best. That polarisation's ε₁ first rises through zero at 0.25 eV, but with an ε₂ of 46 that is too damped to count as a plasmon. The lowest zero that is sharp, or has little loss, is the plasmon at 12.73 eV.", "Up to 8 eV, the mean ε₂ of the transitions between bands has local peaks of 32 at 0.8 eV and 29 at 1.9 eV. For light polarised along c, the ε₂ of the transitions between bands is already over 1 at 0.3 eV, the lowest energy that is looked at, so no onset is given. A clear window, in which it stays under 1 just above the plasmon, is looked for only where the plasmon lies under 5 eV.", "At 633 nm, depending on the polarisation, it reflects 57% across c and 54% along c, a contrast of 3 points.", "The absorption of a small sphere of it in water has no strong, clear peak between 0.5 and 5 eV, but rises to 69 μm² per μm³ by 5 eV. The sphere's plasmon needs ε₁ near −3.5 and a small ε₂.", "From 3.15 eV to 3.88 eV, ε₁ is negative for one polarisation and positive for another. But to count as hyperbolic it has to be larger in size than ε₂ in both, and no such range is 0.05 eV wide. Within that stretch it comes nearest at 3.25 eV, where ε is 2.5 + 18i across c and −3.6 + 22i along c.", "The order of its spins splits polarisations that the structure makes alike, so its contrast between polarisations and any hyperbolic range may owe something to that order, and aren't given as values.", "The remaining notes are on the crystal's structure and ground state.", "Another structure of this formula, one from Alexandria in space group Cm, lies 73 meV per atom below the crystal.", "The magnetic order is undecided, since the lowest states are too close to rank with confidence. DFT often gives a metal weak moments that the real one lacks, so this one's may not be real.", "In its magnetic order, a distortion shifts atoms by up to 0.02 Å, which is averaged out in the structure that is given."]}, "run_times": {"this_property": ["r²SCAN single point with independent-particle optics (9 atoms, 784 k-points, 142 bands, k·p interpolation between the k-points, spin-polarised): 4.1 min on 16 vCPUs (Intel Xeon)."]}}